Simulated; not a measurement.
{"formula": "Cs2AcPuO6", "space_group": "Fm-3m", "property": "magnetic ordering temperature, exchange couplings and magnons", "method": {"name": "r²SCAN+U (U = 1 eV on Pu) fit to collinear orders' energies, with a classical Monte Carlo", "program": "The DFT code and UppASD 6.0.2", "known_error": "Our tests had too few crystals with such spins to give its error."}, "notes": ["The couplings are from the energies of collinear orders, with the relaxed crystal held. 10 runs were made, in cells of up to 40 atoms. The k-meshes have 12 to 36 points.", "The Curie–Weiss temperature is much rougher than an ordering temperature, and can have the wrong sign where couplings compete.", "With the same couplings, quantum spins S would have mean-field and Curie–Weiss temperatures (S + 1)/S times as large as these classical ones.", "With a U the couplings and magnons may still be too strong. Classical spins order too low, which can hide that in the temperature.", "The remaining notes are on the crystal's structure and ground state.", "With spin–orbit coupling a gap in r²SCAN+U is usually too narrow, so it needn't be nearer the real one than the gap without.", "r²SCAN+U can choose the wrong magnetic order, or give one to a crystal that really has none."], "caution": "Some of these results are doubtful; see the notes after them.", "values": {"neel_temperature_K": null}, "structure": {"cell": {"a": 9.059}, "sites": [["Cs", "8c", 0.25, 0.25, 0.25], ["Ac", "4a", 0, 0, 0], ["Pu", "4b", 0.5, 0.5, 0.5], ["O", "24e", 0.2771, 0, 0]], "relaxed_in": "r²SCAN+U (U = 1 eV on Pu)", "starting_structure": "a calculated one from the Alexandria database"}, "ground_state": {"method": "r²SCAN+U", "program": "dft", "energy_above_hull_meV_per_atom": 9, "magnetic_order": "antiferromagnetic"}, "notes_on_the_results": {"notes": ["Because of the f moments of Pu, none of the figures below is given as a value.", "They are fitted to E = −Σ J e·e over pairs of unit vectors, so a positive J favours parallel spins. There are 2 couplings, out to 9.1 Å, which take in those of longer bonds. The fit misses the energies by 0.02 meV per spin, where those energies span 4.5 meV per spin. The spins are Pu 1.0 μB, as their shares of the net moment when all are parallel. Spin–orbit coupling is left out, and the functional describes the f moments of Pu badly, so what follows may be far from the truth.", "The chief couplings in meV, each with the first atom's number of such neighbours and how their spins lie: Pu–Pu +0.01 (12 at 6.41 Å, half opposed), −0.75 (6 at 9.06 Å, opposed).", "All of one atom's couplings add up to: Pu +4.52 meV. In such a sum each counts as positive where it favours this order. In the model, parallel spins lie 4.4 meV per spin above this order, with the structure held.", "In the model this order is stable against every small turn, so no spiral, canting or other order lies lower.", "In a classical Monte Carlo (UppASD) it orders at 13 K, against 17 K in mean field. The order's stiffness depends on distant couplings, which stand in for all longer ones, so the Monte Carlo's figure is rough. The Curie–Weiss temperature is −17 K for these classical spins.", "Magnons, by UppASD's linear spin-wave theory without anisotropy: their band is 9.1 meV wide, and long waves travel at 7.1 km/s. But the long waves depend too much on distant couplings for that to be given as a value.", "The remaining notes are on the crystal's structure and ground state.", "The ground state's moments on plutonium are the spins alone, without the orbital moments that spin–orbit coupling brings. The real moments on plutonium, and their order, may be quite different, or they may vanish."]}, "run_times": {"this_property": ["r²SCAN+U single point, 6 runs (spin-polarised): from 46 s (20 atoms, 36 k-points) to 5.1 min (40 atoms, 16 k-points) on 4 vCPUs (Intel Xeon), summing to 13 min.", "r²SCAN+U single point, 4 runs (40 atoms, 12 k-points, spin-polarised): 25 to 63 s each on 16 vCPUs (Intel Xeon), summing to 3.3 min.", "UppASD, classical Heisenberg Monte Carlo temperature scan with the model's ground state and spin waves (2 spins and 18 couplings per cell, supercells of some thousands of spins): 16 s on 16 vCPUs (Intel Xeon).", "Together these used 1.8 vCPU-hours."]}}